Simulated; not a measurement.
{"title": "H₂O breaking the last Si–O back bond of (*O)Si(OH)₃, with a neighbouring group of the surface as the proton's relay, on amorphous SiO₂ with 4.1 OH per nm² (after 2 H₂O), at site 1", "sort": "cleavage of the last back bond", "process": "chemical etching, by neutral molecules or atoms in a vacuum, with no ions, light or solvent", "equation": "(*O)Si(OH)₃ + H₂O(g) → *OH + Si(OH)₄(g)", "notation": "A star marks an atom that is bound to the rest of the solid, a dot a dangling bond, and (g) one molecule or atom in the gas.", "surface": "amorphous SiO₂ with 4.1 OH per nm². The surface had already been through (*O)₃Si(OH) + H₂O(g) → (*O)₂Si(OH)₂ + *OH. Then came (*O)₂Si(OH)₂ + H₂O(g) → (*O)Si(OH)₃ + *OH. Each earlier step gave the lowest such product that a search found, whatever its barrier. The values are those of this slab's site 1 alone, and a glass's other sites can differ widely, even with the same formula.", "molecules": ["H₂O, water"], "series": [{"series": "A molecule breaks one of a surface atom's bonds (the etchant: H₂O; the surface: amorphous SiO₂ with 4.1 OH per nm²; the site: 1; the bond: to *O (a back bond); the atom's end groups: (OH)₃; the atom's bonds to the solid: 1; the earlier steps: 2 × H₂O)", "what_changes": "the proton's relay", "here": "a group of the surface"}, {"series": "A molecule breaks one of a surface atom's bonds (the etchant: H₂O; the proton's relay: a group of the surface; the atom's end groups: (OH)₃; the atom's bonds to the solid: 1; the earlier steps: 2 × H₂O; the kind of bond: one to the solid)", "what_changes": "the surface and its site", "here": "amorphous SiO₂ with 4.1 OH per nm²; site 1; (*O)Si(OH)₃; bond to *O (a back bond)"}, {"series": "A molecule breaks one of a surface atom's bonds (the etchant: H₂O; the proton's relay: a group of the surface; the surface: amorphous SiO₂ with 4.1 OH per nm²; the site: 1; the atom's end groups at first: (OH); the kind of bond: one to the solid; the earlier steps' gas: H₂O)", "what_changes": "the number of earlier steps on that atom", "here": "2, (*O)Si(OH)₃, bond to *O (a back bond)"}], "method": {"slab": "The slab was cut from a glass that the learned potential PET-MAD-S 1.6 quenched from the melt, and that r²SCAN+rVV10 relaxed to zero stress. Its lower part is held, and the cut bonds there are capped with H or OH. That potential chose which silanols to condense, and annealed the top, and r²SCAN+rVV10 then chose among several forms. For this record DFT relaxed all but the 34 held atoms of the slab's 107 (Si₂₉H₁₆O₆₂), in a periodic cell of 12.05 by 12.04 Å at 91° (1.45 nm²) that is 25 Å high. The cell's sides and the held atoms' places were set beforehand, with our DFT code, another plane-wave PAW code.", "dft": "Plane-wave PAW DFT in VASP 6.6.1, with a cutoff of 500 eV, the Γ point alone, Gaussian smearing of 0.01 eV and a dipole correction. Each gas is one molecule in a box, at the same cutoff. The PAW datasets are VASP's H_GW, O_GW_new and Si, whose projectors are applied in real space on slabs. Structures were converged on r²SCAN+rVV10's own forces, to 0.03 eV/Å unless a doubt says otherwise, by our optimiser, in which a learned potential only chooses the next point. Each energy is then a single point from a fresh start, with its total moment held at a whole number. Where a closed shell on a slab had orbitals that polarise easily, or a narrow gap, a start with opposed moments was tried too, and a triplet if that won, if the gap was narrow or, in r²SCAN+rVV10, if one atom had filled and empty levels close together. A molecule with a small gap was tried at other total moments. Other methods began from r²SCAN+rVV10's moments, and on a slab kept an open shell's total. The lowest state is given, and that search can miss a lower one. The values in HSE06-D3(BJ), rev-vdW-DF2 and RPBE are such single points on r²SCAN+rVV10's structures, and not those methods' own minima or saddles. RPBE has no dispersion term, so can put a state that dispersion binds, as it does a large adsorbed molecule, far too high. Short launches in RPBE start each run, seed its spins, and print the charges of r²SCAN+rVV10's orbitals, which they then hold still. Their energies and forces, of which VASP can warn, aren't used. HSE06's exact exchange is on VASP's coarser grid (PRECFOCK = Fast), which by an estimate puts about 1% of such cases off by 0.02 to 0.05 eV, or over 10% of a small value.", "search": "Paths were searched with the potential PET-MAD (PET-MAD-S 1.6, learned from r²SCAN without spin), with D3(BJ) added. From 3 choices of reacting atoms it relaxed 226 poses with the bonds half made, tried to climb from 33 of them to saddles, and drove the bonds from 16 other starts, and found 38 paths, repeats included. 8 of the lowest paths were then tried in DFT. The record gives one that runs downhill from the gas if there is one, and otherwise the lowest, preferring those without side reactions. Each saddle has a negative curvature in DFT, and was followed down on both sides. A lower path, or another reaction altogether, may exist. Any barrier between the gas and the path's start wasn't searched for in DFT. Beside those counts, a second search from 40 new starts, with another learned potential, offered DFT two further paths. The lowest product was also sought by a second search, from new starts. Paths were only sought at the bonds that have a relay nearby, but products at any of the site's like bonds. DFT also relaxed 3 adsorbed forms that an earlier search had met on this surface, for this step or another. That gave the adsorbed complex.", "clusters": "A value “on a cluster” is the slab's in HSE06-D3(BJ), plus the named method's less HSE06-D3(BJ)'s on H12O6Si3, which is cut from each structure around the reacting atoms, with H on its 6 cut bonds. A gas is its own cluster. Those runs are PySCF's, all-electron and scalar-relativistic (X2C), with density fitting and no counterpoise correction. The functionals are in x2c-TZVPPall with added diffuse functions, and the VV10 and rVV10 terms are evaluated on densities that were converged without them. CCSD(T) is on restricted Hartree–Fock orbitals in x2c-TZVPPall, with a frozen core, and without the empty natural orbitals that MP2 and HSE06 hardly fill. MP2 adds those orbitals and the step to x2c-QZVPPall with diffuse functions, without extrapolating. Whatever the cluster leaves out, such as most of a molecule's binding by dispersion, stays the hybrid's. As a test of the cut, the change from r²SCAN+rVV10 to HSE06-D3(BJ) in the reaction energy differs by 0.04 eV between cluster and slab, or 5% of that value. In six steps of deposition, ωB97M-V's values on a cluster lay a mean 0.07 eV (6%) from its values on the whole slab in our DFT code, mostly binding more, and 0.19 eV (25%) for one adsorption.", "zero_point_terms": "They are harmonic, from the vibrations of 15 atoms at and around the reacting bonds, with all the others held. DFT's are from central differences of 0.03 Å, which soften the turning of an X–H, so that a free H₂'s or HF's reads up to about 200i cm⁻¹. "}, "known_errors": ["Where 17 saddles from the same search were set against experiments, mostly for small molecules on silicon and metals, r²SCAN+rVV10's energy from the gas was off by 0.38 eV on average (70% of their mean size), and too low in 16. Against seven measured activation energies of eliminations from silanes, halodisilanes and germanes in the gas, r²SCAN+rVV10 with zero-point terms was off by 0.18 eV on average (8%), and missed our mark on the changes between like reactions (0.28 eV off, or about 100% of their mean size). On those molecules ωB97M-V (7%) and CCSD(T) (5%) met our marks. The highest step of one atom's removal didn't predict the measured activation energies of eight whole etches of Si and SiO₂, and missed our mark. Three of those, all by halogens or their atoms, had a stage for which no path to a stable product was found, and the other five were off by 0.8 eV on average (about 80%). These checks, and any counts of repeated searches, are from calculations in our DFT code, another code. The quickest 26 of 28 steps that were searched afresh in both codes had the same sort of outcome, though in one a search found only a part of the path. Their r²SCAN+rVV10 barriers and other energies differed by a mean 0.018 eV (under 2%), and by at most 0.05 eV but for two reaction energies (0.13 and 0.28 eV), whose searches probably found different products. The other 2 weren't compared.", "In a random 44 steps with a whole barrier, a harder search from another seed moved that by a mean 0.04 eV (3%), and lowered no highest saddle by over 0.05 eV, but in two it found only a barrier 0.3 or 0.5 eV (5 or 48%) higher. Of eight with a partial or stray path, it lowered one by 1.05 eV (75% of those barriers' mean). Of 11 with no barrier, it gave a saddle in one. ", "Energies are electronic ones, extrapolated to no smearing, with no zero-point, thermal or entropy terms and no spin–orbit coupling. They hold for this slab and coverage, and the slab's size wasn't varied for this case.", "A surface that earlier steps prepared may not be in its lowest form. "], "doubts": ["This is one patch of 1.5 nm² of one glass, whose sites differ from each other and from other patches'. It has strained small rings, and hollows about 5 Å deep."], "reacting_bonds": {"mechanism_searched": "The reacting Si atom gains OH, and the O atom from which it parts gains H. The proton goes by way of a neighbouring group of the surface, which takes it and gives up one of its own.", "site_and_mechanism": "by a relay", "bonds_to_form": ["Si74–O108", "O96–H109", "O63–H97"], "bonds_to_break": ["O108–H109", "O96–H97", "Si74–O63"]}, "outcome": "Two saddles were found on the path. The step's largest rise is from the adsorbed complex to the products apart.", "values": [{"quantity": "barrier"}, {"quantity": "saddle's energy from the gas"}, {"quantity": "reverse barrier"}, {"quantity": "largest rise", "definition": "Each method's own largest rise from one state to a later one, between the reactants and the products, among the states that it calculated. In r²SCAN+rVV10 it's from the adsorbed complex to the products apart.", "eV": {"r²SCAN+rVV10": 1.63, "CCSD(T) on a cluster": null, "HSE06-D3(BJ)": 1.6, "rev-vdW-DF2": 1.48, "RPBE": 1.59, "ωB97M-V on a cluster": null}, "agreement": "The slab's 3 methods with dispersion span 0.15 eV, or 9% of r²SCAN+rVV10's value.", "zero_point_term_to_add_eV": {"r²SCAN+rVV10": -0.11}}, {"quantity": "adsorption energy", "definition": "The energy of the adsorbed complex less that of the reactants apart. It's negative where the gas binds, before it reacts. Only places near the reacting sites were searched.", "eV": {"r²SCAN+rVV10": -0.71, "CCSD(T) on a cluster": null, "HSE06-D3(BJ)": -0.65, "rev-vdW-DF2": -0.67, "RPBE": -0.24, "ωB97M-V on a cluster": null}, "agreement": "The slab's 3 methods with dispersion agree on the sign, and span 0.06 eV, or 8% of r²SCAN+rVV10's value. RPBE, without dispersion, has the same sign as r²SCAN+rVV10.", "zero_point_term_to_add_eV": {"r²SCAN+rVV10": 0.11}}, {"quantity": "reaction energy", "definition": "The energy of the products apart less that of the reactants apart. It's negative where the step releases energy. The surface after was relaxed from this path's end, and may not be in its lowest form.", "eV": {"CCSD(T) on a cluster": 0.96, "HSE06-D3(BJ)": 0.95, "rev-vdW-DF2": 0.81, "RPBE": -0.13, "ωB97M-V on a cluster": 0.95}, "zero_point_term_to_add_eV": {"r²SCAN+rVV10": 0.0}}, {"quantity": "reaction energy to the lowest product found", "definition": "The same equation's energy, to the lowest product of a separate search over sites and conformers, which a learned potential proposed and DFT relaxed. No path to that product was calculated. This case's series take this value. Its route or site: by a relay. In it O63 is bonded to H97 and Si48; O96 is bonded to H109 and Si72; H97 is bonded to O63; H109 is bonded to O96.", "eV": {"r²SCAN+rVV10": 0.79, "HSE06-D3(BJ)": 0.82, "rev-vdW-DF2": 0.68, "RPBE": -0.28}, "agreement": "The slab's 3 methods with dispersion agree on the sign, and span 0.14 eV, or 18% of r²SCAN+rVV10's value. RPBE, without dispersion, has the opposite sign to r²SCAN+rVV10."}, {"quantity": "reaction energy before anything leaves", "definition": "The energy of the path's end less that of the reactants apart.", "eV": {"r²SCAN+rVV10": -0.2, "CCSD(T) on a cluster": -0.09, "HSE06-D3(BJ)": -0.14, "rev-vdW-DF2": -0.22, "RPBE": -0.24, "ωB97M-V on a cluster": -0.13}, "agreement": "The slab's 3 methods with dispersion agree on the sign, and span 0.08 eV, or 40% of r²SCAN+rVV10's value. RPBE, without dispersion, has the same sign as r²SCAN+rVV10.", "zero_point_term_to_add_eV": {"r²SCAN+rVV10": 0.07}}, {"quantity": "desorption energy of what leaves", "definition": "The energy of the products apart less that of the path's end. It includes the surface's relaxation afterwards, and no barrier to it was searched for.", "eV": {"r²SCAN+rVV10": 1.12, "CCSD(T) on a cluster": 1.05, "HSE06-D3(BJ)": 1.1, "rev-vdW-DF2": 1.04, "RPBE": 0.11, "ωB97M-V on a cluster": 1.09}, "agreement": "The slab's 3 methods with dispersion agree on the sign, and span 0.08 eV, or 7% of r²SCAN+rVV10's value. RPBE, without dispersion, has the same sign as r²SCAN+rVV10.", "zero_point_term_to_add_eV": {"r²SCAN+rVV10": -0.07}}], "notes": ["Where two minima follow each other on the path, the saddle between them wasn't located. They can differ in conformation or in bonding.", "CCSD(T) on a cluster gave no energy for the adsorbed complex. That calculation wasn't run.", "ωB97M-V on a cluster gave no energy for the adsorbed complex. That calculation wasn't run."], "states": {"about": "All of these are r²SCAN+rVV10's, unless a key names another method. An atom's number is its place in the cell, and a bonded neighbour is any atom within about 1.3 times the sum of the covalent radii, which at a saddle can be a mere contact. Energies count from the surface before the step, with any arriving gas far away. An imaginary wavenumber is from DFT's curvature along a direction that the optimiser's model gave, so its size is roughly a lower limit. Stiff vibrations are the harmonic ones above 1300 cm⁻¹, of the atoms around the reacting bonds alone. A slab's gap and edges are those of the whole thin slab at its k-points, surface states and underside included, so they aren't the material's own. Where a molecule has no bound empty level, its LUMO is a state of its box. The dipole is the whole cell's, and is positive where its positive end is on top. Bader's charges are from VASP's smooth valence density, in basins that critic2 found, and in tests lay up to 0.23 e from those of our DFT code (about 6% of Si's, and 10% of H's). ", "in_order": [{"state": "the surface before the step", "is": "a minimum", "lengths_Å": {"O63–H97": 2.8, "O96–H97": 0.97, "Si74–O63": 1.62}, "stiff_vibrations_per_cm": [3633, 3676, 3699, 3834], "bonded_neighbours_Å": {"O63": "Si48 1.60, Si74 1.62", "Si74": "O98 1.60, O63 1.62, O102 1.63, O105 1.64", "O96": "H97 0.97, Si72 1.62", "H97": "O96 0.97"}, "bader_charges_e": {"O63": -1.63, "Si74": 3.23, "O96": -1.51, "H97": 0.71}, "gap_eV": {"r²SCAN+rVV10": 6.35, "HSE06-D3(BJ)": 7.49}, "band_edges_from_the_vacuum_eV": {"r²SCAN+rVV10": {"highest_filled": -8.23, "lowest_empty": -1.87}, "HSE06-D3(BJ)": {"highest_filled": -9.18, "lowest_empty": -1.69}}, "dipole_e_Å": -0.47, "angles_deg": {"Si74–O63–Si48": 147}}, {"state": "the arriving gas", "is": "a molecule of H₂O", "lengths_Å": {"O108–H109": 0.96}, "stiff_vibrations_per_cm": [1629, 3778, 3882], "bonded_neighbours_Å": {"O108": "H109 0.96, H110 0.96", "H109": "O108 0.96"}, "bader_charges_e": {"O108": -1.25, "H109": 0.62}, "homo_lumo_gap_eV": {"r²SCAN+rVV10": 7.19, "HSE06-D3(BJ)": 7.95}}, {"state": "the adsorbed complex", "is": "a minimum off the path, the lowest that was found with the gas whole, which may lie at another site", "energy_eV": -0.71, "lengths_Å": {"O108–H109": 0.98, "O108–H104": 1.6, "H109–O94": 1.85}, "stiff_vibrations_per_cm": [1617, 2897, 3517, 3535, 3719, 3789, 3817], "bonded_neighbours_Å": {"O94": "H95 0.98, Si72 1.62", "H104": "O102 1.01", "O108": "H110 0.97, H109 0.98", "H109": "O108 0.98"}, "bader_charges_e": {"O94": -1.52, "H104": 0.7, "O108": -1.27, "H109": 0.66, "sum over the atoms from the gas": 0.03}, "gap_eV": {"r²SCAN+rVV10": 6.06, "HSE06-D3(BJ)": 7.23}, "dipole_e_Å": -0.7}, {"state": "the path's start", "is": "a minimum", "energy_eV": -0.51, "lengths_Å": {"Si74–O108": 3.56, "O96–H109": 2.0, "O63–H97": 2.0, "O108–H109": 0.97, "O96–H97": 0.97, "Si74–O63": 1.64}}, {"state": "saddle 1", "is": "a saddle", "lengths_Å": {"Si74–O108": 1.81, "O96–H109": 1.13, "O63–H97": 1.13, "O108–H109": 1.3, "O96–H97": 1.33, "Si74–O63": 1.79}, "angles_deg": {"H109–O108–Si74": 114, "O63–Si74–O108": 88, "O108–H109–O96": 158, "H97–O96–H109": 81, "O96–H97–O63": 161, "Si74–O63–H97": 115}, "imaginary_wavenumber_per_cm": 679, "stiff_vibrations_per_cm": [1517, 1689, 1853, 3742, 3777, 3786, 3787], "bonded_neighbours_Å": {"O63": "H97 1.13, Si48 1.68, Si74 1.79", "Si74": "O98 1.63, O102 1.69, O105 1.70, O63 1.79, O108 1.81", "O96": "H109 1.13, Si72 1.64", "H97": "O63 1.13", "O108": "H110 0.97, Si74 1.81", "H109": "O96 1.13"}, "bader_charges_e": {"O63": -1.55, "Si74": 3.23, "O96": -1.46, "H97": 0.66, "O108": -1.41, "H109": 0.66}, "gap_eV": {"r²SCAN+rVV10": 5.92, "HSE06-D3(BJ)": 7.03}, "dipole_e_Å": -0.28}, {"state": "intermediate 1", "is": "a minimum", "energy_eV": 0.56, "lengths_Å": {"Si74–O108": 1.73, "O96–H109": 0.99, "O63–H97": 0.99, "O108–H109": 1.69, "O96–H97": 2.62, "Si74–O63": 1.88}}, {"state": "intermediate 2", "is": "a minimum", "energy_eV": 0.55, "lengths_Å": {"Si74–O108": 1.73, "O96–H109": 0.99, "O63–H97": 0.99, "O108–H109": 1.69, "O96–H97": 2.62, "Si74–O63": 1.88}}, {"state": "saddle 2", "is": "a saddle", "energy_eV": 0.64, "lengths_Å": {"Si74–O108": 1.7, "O96–H109": 0.98, "O63–H97": 0.99, "O108–H109": 1.81, "O96–H97": 2.62, "Si74–O63": 1.98}, "angles_deg": {"H109–O108–Si74": 128, "O63–Si74–O108": 79, "O108–H109–O96": 138, "H97–O96–H109": 66, "O96–H97–O63": 126, "Si74–O63–H97": 111}, "stiff_vibrations_per_cm": [3386, 3531, 3742, 3767, 3791, 3809], "bonded_neighbours_Å": {"O63": "H97 0.99, Si48 1.67, Si74 1.98", "Si74": "O98 1.64, O102 1.68, O105 1.68, O108 1.70, O63 1.98", "O96": "H109 0.98, Si72 1.63", "H97": "O63 0.99", "O108": "H110 0.96, Si74 1.70", "H109": "O96 0.98"}, "bader_charges_e": {"O63": -1.54, "Si74": 3.23, "O96": -1.49, "O108": -1.45, "H109": 0.68}, "gap_eV": {"r²SCAN+rVV10": 5.92, "HSE06-D3(BJ)": 7.04}, "dipole_e_Å": -0.51}, {"state": "the path's end", "is": "a minimum", "energy_eV": -0.2, "lengths_Å": {"Si74–O108": 1.65, "O96–H109": 0.98, "O63–H97": 0.98, "O108–H109": 3.06, "O96–H97": 2.94, "Si74–O63": 3.13}, "stiff_vibrations_per_cm": [3415, 3473, 3679, 3754, 3774, 3828], "bonded_neighbours_Å": {"O63": "H97 0.98, Si48 1.61", "Si74": "O105 1.62, O98 1.62, O102 1.63, O108 1.65", "O96": "H109 0.98, Si72 1.62", "H97": "O63 0.98", "O108": "H110 0.97, Si74 1.65", "H109": "O96 0.98"}, "bader_charges_e": {"O63": -1.5, "Si74": 3.22, "O96": -1.51, "H97": 0.7, "O108": -1.48, "H109": 0.7}, "gap_eV": {"r²SCAN+rVV10": 6.24, "HSE06-D3(BJ)": 7.39}, "dipole_e_Å": -0.55}, {"state": "the surface after the step", "is": "a minimum", "lengths_Å": {"O96–H109": 0.97, "O63–H97": 0.96, "O96–H97": 3.14}, "stiff_vibrations_per_cm": [3749, 3794], "bonded_neighbours_Å": {"O63": "H97 0.96, Si48 1.64", "O96": "H109 0.97, Si72 1.63", "H97": "O63 0.96", "H109": "O96 0.97"}, "bader_charges_e": {"O63": -1.49, "O96": -1.47, "H97": 0.7, "H109": 0.66}, "gap_eV": {"r²SCAN+rVV10": 6.22, "HSE06-D3(BJ)": 7.36}, "band_edges_from_the_vacuum_eV": {"r²SCAN+rVV10": {"highest_filled": -8.42, "lowest_empty": -2.21}, "HSE06-D3(BJ)": {"highest_filled": -9.39, "lowest_empty": -2.02}}, "dipole_e_Å": -0.7}, {"state": "the leaving gas", "is": "a molecule of SiH₄O₄", "lengths_Å": {"Si74–O108": 1.63}, "stiff_vibrations_per_cm": [3854, 3855, 3859, 3863], "bonded_neighbours_Å": {"Si74": "O105 1.63, O98 1.63, O102 1.63, O108 1.63", "O108": "H110 0.96, Si74 1.63"}, "bader_charges_e": {"Si74": 3.23, "O108": -1.46}, "homo_lumo_gap_eV": {"r²SCAN+rVV10": 7.22, "HSE06-D3(BJ)": 7.94}}]}, "structures": {"about": "Positions in Å of the reacting groups and the atoms that hold them, with the vacuum along +z. The minima and saddles are r²SCAN+rVV10's. The slab is periodic in its plane, so two bonded atoms may be printed a cell apart.", "the path's start": "Si48 7.53 2.57 11.96; O63 6.84 3.29 13.23; Si72 8.32 6.20 14.65; Si74 5.31 3.06 13.80; O96 8.43 4.68 15.25; H97 8.08 4.02 14.63; O98 4.54 4.45 13.60; H99 3.58 4.45 13.46; O102 5.39 2.58 15.35; H104 5.57 3.30 16.03; O105 4.77 1.80 12.93; H107 4.20 1.14 13.34; O108 6.10 4.54 16.94; H109 7.04 4.57 16.68; H110 5.78 5.40 16.65", "saddle 2": "Si48 7.52 2.58 11.92; O63 6.91 3.49 13.18; Si72 8.36 6.43 14.73; Si74 5.22 3.48 14.21; O96 8.64 5.03 15.52; H97 7.41 4.33 13.32; O98 3.84 4.37 14.27; H99 3.10 4.17 13.69; O102 5.34 2.32 15.42; H104 5.49 2.71 16.28; O105 4.87 2.42 12.95; H107 3.95 2.12 12.95; O108 6.09 4.68 15.05; H109 7.78 4.59 15.67; H110 5.57 5.48 15.22"}, "run_times": ["search for the lowest product with the learned potential PET-MAD and D3(BJ), 4 runs (104 to 110 atoms): 690 to 949 s each on 16 vCPUs (AMD EPYC).", "relaxations with the learned potential PET-MAD and D3(BJ) (107 atoms): 1,003 s on 8 vCPUs (Intel Xeon).", "search for the step's paths with the learned potential PET-MAD and D3(BJ) (110 atoms): 8,307 s on 16 vCPUs (AMD EPYC).", "starts for a second search with the learned potential PET-MAD and D3(BJ) (110 atoms): 535 s on 8 vCPUs (AMD EPYC).", "searches for saddles and their ends with a learned potential, and not DFT (110 atoms): 130 s on one shared H100.", "single points on a second search's paths with the learned potential PET-MAD and D3(BJ) (110 atoms): 333 s on 4 vCPUs (AMD EPYC).", "first guesses at the step's saddles with the learned potential PET-MAD and D3(BJ) (110 atoms): 550 s on 16 vCPUs (AMD EPYC).", "relaxations with a learned potential, and not DFT (101 atoms): 26 s on one shared H100.", "checks of the proposed structures with the learned potential PET-MAD and D3(BJ) (110 atoms): 62 s on 8 vCPUs (AMD EPYC).", "single points of a molecule or a capped cluster in HSE06-D3(BJ), ωB97M-V, r²SCAN+rVV10, in a triple-zeta basis, in PySCF, 7 runs (3 to 21 atoms): 12 to 176 s each on 8 vCPUs (AMD EPYC, Intel Xeon).", "CCSD(T) of a molecule or a capped cluster in a triple-zeta basis, with MP2 in a quadruple-zeta one, in PySCF, 4 runs (18 to 21 atoms): 396 to 1,064 s each on 16 vCPUs (AMD EPYC, Intel Xeon).", "CCSD(T) of a molecule or a capped cluster in a triple-zeta basis, with MP2 in a quadruple-zeta one, in PySCF, 3 runs (3 to 12 atoms): 6 to 51 s each on 8 vCPUs (AMD EPYC)."]}